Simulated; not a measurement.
{"formula": "LiY3Rh2", "space_group": "P-3m1", "property": "orbital make-up of the electronic states", "method": {"name": "r²SCAN, with Löwdin's projections of the states", "program": "our DFT code", "known_error": "In our tests on 61 crystals, our DFT code and VASP agreed within 0.05 eV on a centre and 1 point on a share nine times in ten, but another choice of orbitals often changes a share by 10 to 60% of itself, and typically moves a centre by 0.1 eV, or by 0.3 for an early metal's d and 0.7 for a metal's p."}, "notes": ["Our DFT code projects the states on free atoms' orbitals, made orthogonal by Löwdin's method, and our own script averages over energy, so counts and shares are approximate.", "A shell's centre is the mean energy of the middle 80% of its filled states, over all its element's atoms, and its marks are the means around their 10% and 90% points. Its count includes its share of the bonds, so a formally empty shell has one too.", "Energies are from the Fermi level, and states are counted down to −12 eV, or −17 for Y 4d. A shell may have gaps between its marks, so its centre is a mean and needn't be a level. Weight in a distant band can pull a mark far out, and the centre too.", "Densities of states are of both spins, and are converged to about 5%, except beside narrow peaks and in dips. Those at the Fermi level are averaged over about 0.1 eV, so beside a steep edge they take in its tail.", "The rest of the states lies in shells that aren't named, such as most elements' outer s, or in no orbital, as between the atoms. Most metals' empty p shells aren't projected on, so their neighbours' counts and shares take in part of that weight.", "The d shell of Y is wide enough to take in part of the neighbours' states, so its weight in the filled states and at the Fermi level can be too high."], "values": {"filled_shells": {"Y 4d": {"electrons_per_atom": 2.1, "centre_eV": -2.01, "lower_mark_eV": -3.4, "upper_mark_eV": -0.3}, "Rh 4d": {"electrons_per_atom": 8.4, "centre_eV": -2.49, "lower_mark_eV": -3.3, "upper_mark_eV": -1.7}}, "states_at_the_fermi_level_per_eV_per_atom": 0.5, "mean_states_per_eV_per_atom_in_ranges_from_the_fermi_level": {"−1.5 to 0 eV": 0.48, "−0.3 to 0 eV": 0.53, "0 to 0.3 eV": 0.48, "0 to 1.5 eV": 0.74}, "shares_at_the_fermi_level_percent": {"Y 4d": 57, "Rh 4d": 13, "the rest": 30}, "states_at_the_fermi_level_per_eV_per_atom_of_its_element": {"Y 4d": 0.57, "Rh 4d": 0.2}}, "structure": {"cell": {"a": 4.868, "c": 12.195}, "sites": [["Li", "2d", "1/3", "2/3", 0.1714], ["Y", "2c", 0, 0, 0.2599], ["Y", "2d", "1/3", "2/3", 0.4234], ["Y", "2d", "1/3", "2/3", 0.9176], ["Rh", "1a", 0, 0, 0], ["Rh", "1b", 0, 0, 0.5], ["Rh", "2d", "1/3", "2/3", 0.6696]], "relaxed_in": "r²SCAN", "starting_structure": "a calculated one from the Alexandria database"}, "ground_state": {"method": "r²SCAN", "program": "our DFT code", "energy_above_hull_meV_per_atom": 18, "magnetic_order": "none"}, "notes_on_the_results": {"notes": ["Within 1.5 eV of the Fermi level the density of states, per eV and atom and averaged over about 0.1 eV, is highest (1.09) at +1.40 eV. Within 1.5 eV of the Fermi level it is lowest (0.29) at −0.65 eV."]}, "run_times": {"this_property": ["Our DFT code, r²SCAN single point with density of states (12 atoms, 243 k-points, 1,536-point k-mesh for the density of states): 14 s on 16 vCPUs (AMD EPYC)."]}}